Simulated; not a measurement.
{"what": "The passage of one Rh atom through monolayer 1T-PtSe₂ with two Se vacancies, one in each face and as close as they can be.", "series": ["Metals through monolayer 1T-PtSe₂ with two Se vacancies, one in each face and as close as they can be (the metal changes)", "Rh through openings in monolayer 1T-PtSe₂ (the opening changes)", "Rh through sheets with two chalcogen vacancies, one in each face and as close as they can be (the sheet changes)"], "method": "Plane-wave PAW DFT in our DFT code, with a smooth cutoff about 570 eV, Gaussian smearing of 0.01 eV, a dipole correction and a search for lower electronic states at each minimum and top. Structures, and every value that names no other method, are from r²SCAN+rVV10 on Γ alone, at its own lattice constant. The values of HSE06+rVV10, rev-vdW-DF2, RPBE are single points at those structures, and not their own minima or saddles. HSE06's rVV10 has our DFT code's own fitted damping. RPBE has no dispersion. Each value under energies includes the change that r²SCAN+rVV10 gave on a Γ-centred 3×3 k-mesh. The periodic cell is neutral, with one guest, and the sheet free-standing, with no substrate, metal film or field. Energies are static, with no zero-point or thermal terms, and with collinear spin and no spin–orbit coupling.", "search": "The learned potential PET-MAD-S 1.6 proposed the structures: it dropped the atom on up to ten spots of each face (or of one, where they're alike) and put it at 16 random places in the sheet, all within 3.4 Å of the defect's middle, and relaxed 15 ways through, of which 3 had their minima relaxed in DFT. The minima and tops given here were then relaxed in r²SCAN+rVV10, with every atom free and the cell fixed, the tops by a climbing elastic band. The atom was also dropped into the widest channel in r²SCAN+rVV10 itself. The path is the lowest over all those hops, which may be joined through copies by symmetry. Hops that looked far lower than the highest weren't climbed. No path was tried on which the atom stays behind in place of one of the sheet's, so a lower route may exist.", "lab_check": "The barriers are unchecked, as we found no measured one for a metal's passage through a known opening. Against related measurements, mostly on supported sheets or bulk crystals, r²SCAN+rVV10 missed two of our marks. Taking a top under the free atom's energy plus 0.3 eV as passable, it gave 4 of 5 reported outcomes (3 of them inferred with DFT's help), but not the only one that was blocked, Au at bilayer silica. For K on graphene it gave a binding 46% (0.46 eV) stronger, and a height just over 7% lower, than those on graphite, against marks of 25% and 7%. It met our marks on 6 bond lengths in graphene's holes (1.2% off on average; 4 are EXAFS fits of N-doped carbon powders) and on adatoms' sites and magnetism (5 of 6 right, but not Co's site).", "known_errors": "The search can miss a lower path or minimum. A second one, with other random starts and twice the effort, moved 5 of 58 random cases' barriers by over 0.1 eV: one down by 0.4 eV (53%), and four up by 8 to 14%. Another learned potential led DFT to a barrier over 0.1 eV lower in 2 of 27 (by 4 to 5%), and to such a deeper minimum in 1 of 28 (by 7% of its binding). Cells about twice as large moved 10 barriers by 0.05 eV on average (1.5% of their mean, but 45% of the smallest), and their binding energies by up to 7%, though the cases that depend most on the k-mesh weren't among them. In 4 cases VASP, on the same structures, differed by up to 0.02 eV in the barrier (at most 8%) and up to 0.13 eV in the binding energy (29% of that one).", "definitions": "A minimum counts if the guest has pulled none of the sheet's atoms from its place and lies within 4.2 Å of the defect's axis, or else only where no other was found. A landing is the lowest such one that an atom dropped from that side relaxed into, which can lie within the sheet, or at which the proposed paths stopped at over 1.8 Å from the middle on that side, if the way from there has the same top. A barrier is the path's top over that landing, so it leaves out the energy to get away again afterwards. The binding energy is the free atom's and the empty sheet's, less that of the deepest minimum that counts, which needn't lie on the path. A height is over the sheet's middle plane, as that lies about the atom. The solid metal is fcc Rh.", "empty_sheet": {"cell": "Pt16Se30", "unstrained_lattice_constant_A": 3.684, "faces_are_alike": true, "widest_straight_channel_radius_to_the_nuclei_A": 2.01, "cell_moment_muB": {"r²SCAN+rVV10": 0.0, "HSE06+rVV10": 0.0, "rev-vdW-DF2": 0.0, "RPBE": 0.0}, "highest_filled_and_lowest_empty_level_from_the_upper_vacuum_eV": {"r²SCAN+rVV10": [-5.62, -4.86], "HSE06+rVV10": [-5.77, -4.76]}, "about": "This is the lowest form that was found from starts near the plain cut. One whose atoms have hopped to other sites could be lower.", "largest_move_as_the_opening_relaxed_A": 0.13}, "free_atom_moment_muB": {"r²SCAN+rVV10": 3.0, "HSE06+rVV10": 3.0, "rev-vdW-DF2": 3.0, "RPBE": 3.0}, "outcome": "In r²SCAN+rVV10 the opening holds the atom 2.1 eV more tightly than the perfect sheet does, so getting away costs more than passing.", "energies": {"barrier_from_above_eV": {"r²SCAN+rVV10": 1.37, "HSE06+rVV10": 1.6, "rev-vdW-DF2": 1.3, "RPBE": 1.46}, "binding_energy_eV": {"r²SCAN+rVV10": 5.08, "HSE06+rVV10": 4.73, "rev-vdW-DF2": 5.07, "RPBE": 3.98}, "top_over_the_free_atom_eV": {"r²SCAN+rVV10": -3.71, "HSE06+rVV10": -3.13, "rev-vdW-DF2": -3.77, "RPBE": -2.52}, "deepest_minimum_over_the_solid_metal_eV": {"r²SCAN+rVV10": 0.71}, "top_over_the_solid_metal_eV": {"r²SCAN+rVV10": 2.08}, "deepest_minimum_over_an_adatom_on_the_perfect_sheet_eV": {"r²SCAN+rVV10": -2.11, "HSE06+rVV10": -2.28, "rev-vdW-DF2": -1.68, "RPBE": -1.5}, "top_over_an_adatom_on_the_perfect_sheet_eV": {"r²SCAN+rVV10": -0.73, "HSE06+rVV10": -0.68, "rev-vdW-DF2": -0.37, "RPBE": -0.04}}, "agreement": {"barrier_from_above": "The 4 functionals span 0.30 eV (22% of r²SCAN+rVV10's value), and agree on the sign.", "binding_energy": "The 4 functionals span 1.10 eV (22% of r²SCAN+rVV10's value), and agree on the sign.", "top_over_the_free_atom": "The 4 functionals span 1.25 eV (34% of r²SCAN+rVV10's value), and agree on the sign."}, "rates": {"about": "log₁₀ of the passages a second of an atom at the upper landing, by Arrhenius's law with an assumed, and not calculated, attempt frequency of 10¹³ per second. It leaves out getting away on the far side, and the atom's leaving by easier ways.", "at_100_C": {"r²SCAN+rVV10": -5.5, "HSE06+rVV10": -8.6, "rev-vdW-DF2": -4.6, "RPBE": -6.7, "spread_in_decades": 4.1}, "at_400_C": {"r²SCAN+rVV10": 2.7, "HSE06+rVV10": 1.0, "rev-vdW-DF2": 3.3, "RPBE": 2.1, "spread_in_decades": 2.2}}, "landing_from_above": {"height_A": 1.35, "nearest_neighbours_A": {"Pt": [2.5, 2.5, 2.55]}, "guest_hirshfeld_moment_muB": 0.88, "guest_bader_charge_e": 0.21, "largest_move_of_a_sheet_atom_A": 0.12, "cell_moment_muB": {"r²SCAN+rVV10": 1.0, "HSE06+rVV10": 1.0, "rev-vdW-DF2": 1.0, "RPBE": 1.0}, "highest_filled_and_lowest_empty_level_from_the_upper_vacuum_eV": {"r²SCAN+rVV10": [-5.55, -4.81], "HSE06+rVV10": [-5.71, -4.54]}}, "top_of_the_path": {"height_A": -0.38, "nearest_neighbours_A": {"Pt": [2.37, 2.38, 2.47], "Se": [2.77]}, "guest_hirshfeld_moment_muB": 0.83, "guest_bader_charge_e": 0.22, "largest_move_of_a_sheet_atom_A": 0.54, "cell_moment_muB": {"r²SCAN+rVV10": 1.0, "HSE06+rVV10": 1.0, "rev-vdW-DF2": 1.0, "RPBE": 1.0}, "highest_filled_and_lowest_empty_level_from_the_upper_vacuum_eV": {"r²SCAN+rVV10": [-5.42, -5.1], "HSE06+rVV10": [-5.8, -4.95]}, "energy_of_bending_the_sheet_alone_eV": 0.92}, "lower_minimum_with_an_atom_of_the_sheet_out_of_its_place": {"under_the_deepest_that_counts_eV": 0.55, "height_A": 0.21, "from_the_axis_A": 1.92, "nearest_neighbours_A": {"Se": [2.38, 2.46, 2.46, 2.48], "Pt": [2.51]}, "sheet_bonds_opened": ["Pt–Se from 2.51 to 4.97 Å", "Pt–Se from 2.51 to 3.57 Å", "Pt–Se from 2.47 to 3.54 Å", "Pt–Se from 2.47 to 3.40 Å"], "sheet_bonds_made": ["Pt–Pt from 3.42 to 2.52 Å", "Pt–Pt from 3.58 to 2.55 Å"]}, "path": {"about": "From above to below, in r²SCAN+rVV10, without the finer mesh. Energies count from the landing from above, and the images' include the smearing's entropy.", "steps": [{"minimum_eV": 0.0, "height_A": 1.35, "nearest_neighbours_A": {"Pt": [2.5, 2.5, 2.55]}}, {"hop": "climbed", "top_eV": 1.37, "images_height_A": [1.35, 1.32, 0.88, 0.27, -0.38, -0.96, -1.35], "images_eV": [0.0, 0.65, 1.26, 1.15, 1.37, 0.44, 0.0], "images_cell_moment_muB": [1.0, 1.0, 1.0, 1.0, 1.0, 1.0, 1.0], "its_dips_relaxed": [{"minimum_eV": 1.15, "height_A": 0.27, "nearest_neighbours_A": {"Pt": [2.36, 2.38, 2.6], "Se": [2.58, 2.71]}}]}, {"minimum_eV": 0.0, "height_A": -1.35, "nearest_neighbours_A": {"Pt": [2.5, 2.5, 2.55]}}], "crosses_this_far_from_the_axis_A": 0.6, "higher_paths_tops_eV": [1.56, 1.61]}, "structures": {"about": "Cartesian positions in Å, from r²SCAN+rVV10, of the guest and of 24 of the sheet's atoms about its way.", "cell": [[14.737, 0.0, 0.0], [-7.368, 12.763, 0.0], [0.0, 0.0, 17.0]], "empty": ["Pt -0.85 1.48 0.00", "Pt -2.74 4.75 0.00", "Se -0.89 3.64 1.27", "Se -2.71 2.59 -1.27", "Pt 2.74 -4.75 0.00", "Pt 0.85 -1.48 0.00", "Se 2.71 -2.59 1.27", "Se 0.89 -3.64 -1.27", "Pt 2.72 1.57 -0.09", "Se 4.52 0.53 1.29", "Se 2.66 -0.51 -1.37", "Pt 0.90 4.73 -0.05", "Se 2.72 3.66 1.29", "Se 0.89 2.56 -1.37", "Pt 4.55 -1.58 -0.05", "Se -4.64 -2.68 1.32", "Pt -4.55 1.58 0.05", "Se -2.66 0.51 1.37", "Se -4.52 -0.53 -1.29", "Pt -0.90 -4.73 0.05", "Se 0.93 -5.83 1.37", "Pt -2.72 -1.57 0.09", "Se -0.89 -2.56 1.37", "Se -2.72 -3.66 -1.29"], "landing_from_above": ["Rh 0.91 0.52 1.33", "Pt -0.92 1.57 -0.01", "Pt -2.76 4.77 0.00", "Se -0.91 3.69 1.28", "Se -2.80 2.65 -1.33", "Pt 2.76 -4.78 0.00", "Pt 0.90 -1.59 -0.01", "Se 2.74 -2.63 1.28", "Se 0.89 -3.75 -1.33", "Pt 2.75 1.59 -0.08", "Se 4.54 0.52 1.30", "Se 2.69 -0.53 -1.36", "Pt 0.90 4.76 -0.04", "Se 2.72 3.67 1.30", "Se 0.89 2.59 -1.36", "Pt 4.57 -1.59 -0.04", "Se -4.63 -2.67 1.33", "Pt -4.58 1.59 0.05", "Se -2.69 0.53 1.36", "Se -4.53 -0.52 -1.29", "Pt -0.91 -4.76 0.05", "Se 0.93 -5.84 1.36", "Pt -2.72 -1.57 0.09", "Se -0.88 -2.59 1.36", "Se -2.72 -3.66 -1.29"], "top_of_the_path": ["Rh -0.69 -0.48 -0.38", "Pt -1.01 1.85 -0.06", "Pt -2.80 4.84 -0.01", "Se -0.95 3.89 1.38", "Se -2.86 2.76 -1.37", "Pt 2.76 -4.79 -0.01", "Pt 1.21 -1.88 -0.11", "Se 2.95 -2.73 1.42", "Se 0.89 -3.91 -1.45", "Pt 2.74 1.57 -0.08", "Se 4.55 0.53 1.31", "Se 2.81 -0.55 -1.36", "Pt 0.91 4.80 0.00", "Se 2.71 3.66 1.31", "Se 0.90 2.66 -1.33", "Pt 4.65 -1.60 0.00", "Se -4.72 -2.73 1.41", "Pt -4.61 1.62 0.00", "Se -2.72 0.61 1.34", "Se -4.55 -0.55 -1.26", "Pt -0.93 -4.81 -0.01", "Se 0.92 -5.85 1.32", "Pt -2.81 -1.63 0.16", "Se -0.80 -2.67 1.32", "Se -2.77 -3.67 -1.26"]}, "run_times": ["relaxation with r²SCAN+rVV10 in our DFT code (3 atoms): 9 s on 8 vCPUs (AMD EPYC).", "starting structures, relaxed by the learned potential PET-MAD-S 1.6 (46 atoms): 24 s on 4 vCPUs (AMD EPYC).", "r²SCAN+rVV10 relaxations in our DFT code, with searches for lower electronic states, 27 runs (46 to 47 atoms): 107 to 738 s each on 16 vCPUs (AMD EPYC, Intel Xeon).", "a search for resting places and paths, by the learned potential PET-MAD-S 1.6 (47 atoms): 377 s on 8 vCPUs (AMD EPYC).", "r²SCAN+rVV10 climbing elastic band in our DFT code, with a search for lower electronic states at its top, 4 runs (47 atoms): 1,161 to 2,218 s each on 16 vCPUs (AMD EPYC).", "single points in our DFT code, with searches for lower electronic states, by r²SCAN+rVV10, rev-vdW-DF2, RPBE, 4 runs (1 to 47 atoms): 63 to 1,430 s each on 16 vCPUs (AMD EPYC).", "HSE06+rVV10 single point in our DFT code, started from r²SCAN+rVV10's, with searches for lower electronic states, 4 runs (1 to 47 atoms): 21 to 54 s each on one H200.", "single points in our DFT code, with searches for lower electronic states, by r²SCAN+rVV10 (46 atoms): 185 s on 16 vCPUs (AMD EPYC).", "r²SCAN+rVV10 relaxation of the solid metal in our DFT code (1 atoms): 12 s on 8 vCPUs (AMD EPYC)."]}